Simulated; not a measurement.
{"formula": "Sc5Ge2Se2", "space_group": "Cmce", "property": "magnetic moments under pressure", "method": {"name": "r²SCAN, from cells of slightly less and more volume with the shape and atoms relaxed, at 0 K", "program": "dft", "known_error": "In our tests of r²SCAN on three strongly magnetic metals, the net moment's fall with pressure was within 12% of the measured one in two of them, but three times too small in YFe₂, and in 29 crystals whose d ln m/d ln V was 1 or more, another meta-GGA found no magnetic order in half, and typically differed by a factor of two in the rest."}, "caution": "The crystal's structure or ground state is in some doubt; see the notes after the results.", "values": {"log_moment_slope_with_log_volume": 1.98, "hydrostatic_bulk_modulus_GPa": 81.2}, "structure": {"cell": {"a": 13.629, "b": 7.232, "c": 7.224}, "sites": [["Sc", "4a", 0, 0, 0], ["Sc", "16g", 0.133, 0.1638, 0.3361], ["Ge", "8f", 0, 0.1367, 0.6354], ["Se", "8d", 0.2027, 0, 0]], "relaxed_in": "r²SCAN", "starting_structure": "a calculated one from the Alexandria database"}, "ground_state": {"method": "r²SCAN", "program": "dft", "energy_above_hull_meV_per_atom": 75, "magnetic_order": "ferromagnetic"}, "notes_on_the_results": {"notes": ["With 2% less and more volume (steps of 0.02 in ln V), and the shape and atoms relaxed, in the same magnetic order, the pressure changes by +1.70 and −1.55 GPa, which is a bulk modulus of 81.2 GPa. Each 1% of volume changes a by 0.25%, b by 0.38% and c by 0.37%.", "The integral of the spin density's size, which is 0.29 μB per atom, changes by −4.22% when squeezed and by +3.68% when stretched, so d ln m/d ln V is 1.98. The net moment changes by −0.088 and +0.073 μB per formula unit.", "The remaining notes are on the crystal's structure and ground state.", "DFT often gives a metal weak moments that the real one lacks, so this one's may not be real."]}, "run_times": {"this_property": ["r²SCAN relaxation in a fixed cell, 6 runs (18 atoms, 256 k-points, spin-polarised): from 45 s (2 steps) to 7.3 min (3 steps) on 16 vCPUs, summing to 14 min."]}}